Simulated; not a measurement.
{"formula": "CdO", "space_group": "Fm-3m", "property": "relaxed structure and ground state", "method": {"name": "MS2", "program": "VASP 6.6.1", "in_general": "The crystal is relaxed with density functional theory in VASP, a plane-wave PAW code, using MS2, a meta-GGA functional, with spin. DFT starts from a learned potential's guess (PET-MAD or PET-OMat) where that lies near the starting structure, and from the starting structure too where the guess goes far. A few collinear magnetic orders are tried wherever a moment survives, and the relaxation keeps the starting symmetry unless such an order lowers it. All this is at 0 K, for perfectly ordered crystals, without zero-point energy, spin–orbit coupling, a Hubbard U or long-range dispersion forces. VASP gives the energies, forces and stresses, and our own optimiser moves the atoms and the cell, with the stress corrected for the finite cutoff. In our tests, runs on one structure settled in states up to 0.17 eV per atom apart, and volumes were up to 8% too small."}, "structure": {"cell": {"a": 4.695}, "sites": [["Cd", "4a", 0, 0, 0], ["O", "4b", 0.5, 0.5, 0.5]], "relaxed_in": "MS2", "starting_structure": "a measured one from the Crystallography Open Database", "before_relaxation": {"space_group": "Fm-3m", "cell": {"a": 4.696}, "sites": [["Cd", "4a", 0, 0, 0], ["O", "4b", 0.5, 0.5, 0.5]]}}, "values": {"volume_Å3_per_atom": 12.93, "density_g_per_cm3": 8.24, "formation_energy_eV_per_atom": -1.058, "band_gap_eV": 0.0, "magnetic_order": "none"}, "measured": ["Measured at an unlisted temperature: a = 4.696 Å (Zhang, Physics and Chemistry of Minerals, 1999; COD 9006671). The relaxed volume is 0.1% smaller."], "notes_on_the_results": {"notes": ["Relaxed CdO: space group Fm-3m, 2 atoms in the primitive cell, 12.93 Å³ per atom, 8.24 g/cm³", "Neighbours: Cd has 6 O at 2.35 Å [CdO₆ octahedron]. O has 6 Cd at 2.35 Å. The shortest Cd–Cd distance is 3.32 Å.", "Formation energy: −1.058 eV per atom, from hcp Cd (space group P6_3/mmc) and O₂ molecules.", "Magnetism: no moments. No lower state came from starting with parallel spins.", "Band gap (MS2): none, as the valence and conduction bands overlap, by at least 0.37 eV. The density of states at the Fermi level, averaged over about 0.1 eV, is 0.04 per eV per atom."]}, "run_times": {"this_calculation": ["VASP, MS2 single point, 3 runs (2 atoms, light settings): from 12 s (8×8×8 k-mesh) to 26 s (8×8×8 k-mesh, spin-polarised) on 4 vCPUs (Intel Xeon), summing to 57 s.", "The learned potential PET-OMat, finite-difference Hessian to precondition DFT's relaxation, 2 runs (2 atoms): 8 to 9 s each on 4 vCPUs (AMD EPYC).", "VASP, MS2 relaxation, 2 runs (2 atoms, 3 steps): 46 s (12×12×12 k-mesh) and 70 s (16×16×16 k-mesh) on 4 vCPUs (Intel Xeon).", "VASP, MS2 single point with band energies (2 atoms, 12×12×12 k-mesh, bands at 620 k-points): 92 s on 4 vCPUs (Intel Xeon).", "Together these used 19 vCPU-minutes."]}}